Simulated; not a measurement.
{"formula": "BiB2O4F", "space_group": "P3_2", "property": "electronic permittivity and Born charges", "method": {"name": "HSE06 perturbation theory, with the ions held, on the structure from r²SCAN", "program": "dft", "known_error": "In our tests of HSE06 on 19 crystals without moments, the electronic permittivity was typically 2% from the measured one, and at worst 35% too low."}, "notes": ["Those differ slightly, which adds to the error of any difference between the runs, and can by itself fail a check.", "The indices and the reflectance, at normal incidence, hold well below the gap and above the vibrations, and the polarisability is by Clausius and Mossotti's relation. A single permittivity is a mean over directions, and the single index and the reflectance follow from the mean electronic permittivity. The principal indices are listed lowest first, and the birefringence is their spread.", "Tensors have x along a and y in the plane of a and b, and a Born tensor is that of the atom at its site's listed position, with a row for each direction of the field. An element's sites are numbered in the structure's order.", "The structure's stability wasn't tested in HSE06.", "The values leave out spin–orbit coupling.", "The remaining notes are on the crystal's structure and ground state.", "With spin–orbit coupling a gap in r²SCAN is usually too narrow, so it needn't be nearer the real one than the gap without."], "caution": "Some of these results are doubtful; see the notes after them.", "values": {"electronic_permittivity": 3.5, "refractive_index": 1.87, "principal_refractive_indices": [1.86, 1.86, 1.891], "birefringence": 0.032, "reflectance_below_the_gap": 0.092, "electronic_polarisability_Å3_per_formula_unit": 9.16, "electronic_permittivity_tensor": [[3.46, 0, 0], [0, 3.46, 0], [0, 0, 3.58]], "born_charges_e": [{"site": "Bi", "mean": 4.38, "tensor": [[3.99, -0.24, -0.23], [0, 4.91, 0.35], [-0.53, 0.1, 4.24]]}, {"site": "B1", "mean": 2.59, "tensor": [[2.37, -0.03, 0.06], [-0.01, 2.32, -0.29], [0.2, -0.34, 3.07]]}, {"site": "B2", "mean": 2.54, "tensor": [[2.57, 0.39, 0.15], [-0.3, 2.7, -0.37], [0.24, 0.13, 2.35]]}, {"site": "O1", "mean": -2.0, "tensor": [[-1.41, 0.49, 0.14], [0.93, -2.48, 0.15], [0.24, 0.22, -2.11]]}, {"site": "O2", "mean": -2.08, "tensor": [[-0.97, -0.33, 0.06], [-0.42, -2.91, 0], [-0.16, -0.15, -2.35]]}, {"site": "O3", "mean": -2.07, "tensor": [[-2.04, -0.11, -0.55], [-0.07, -2.16, 0.14], [-0.53, 0.1, -1.99]]}, {"site": "O4", "mean": -2.1, "tensor": [[-2.47, 0.67, 0.26], [0.77, -1.88, -0.22], [0.26, 0.02, -1.96]]}, {"site": "F", "mean": -1.26, "tensor": [[-1.18, -0.54, -0.31], [-0.62, -1.35, -0.34], [-0.31, -0.32, -1.25]]}]}, "structure": {"cell": {"a": 6.722, "c": 6.47}, "sites": [["Bi", "3a", 0.0393, 0.4331, 0], ["B", "3a", 0.017, 0.3965, 0.4506], ["B", "3a", 0.0237, 0.9035, 0.0018], ["O", "3a", 0.0375, 0.0946, 0.886], ["O", "3a", 0.149, 0.5914, 0.3149], ["O", "3a", 0.1529, 0.3528, 0.6007], ["O", "3a", 0.3108, 0.1089, 0.6404], ["F", "3a", 0.5763, 0.1445, 0.9025]], "relaxed_in": "r²SCAN", "starting_structure": "a measured one from the Crystallography Open Database"}, "ground_state": {"method": "r²SCAN", "program": "dft", "energy_above_hull_meV_per_atom": 0, "magnetic_order": "none"}, "notes_on_the_results": {"notes": ["The field's k-mesh was a little too coarse. So HSE06's response is corrected by two thirds of the change that r²SCAN shows from that mesh to a converged one, since HSE06's electronic permittivity changed by about that share in our tests. Uncorrected, the mean electronic permittivity is 3.48.", "The remaining notes are on the crystal's structure and ground state.", "Without spin–orbit coupling, a wide gap in r²SCAN of an oxide of Bi is typically within about 10% of the measured edge of absorption."]}, "run_times": {"this_property": ["HSE06 single point (24 atoms, 12 k-points): 14 s on 16 vCPUs (AMD EPYC).", "HSE06 DFPT permittivity and Born charges with their ground state (24 atoms, 12 k-points): 3.4 min on 16 vCPUs (AMD EPYC).", "r²SCAN DFPT permittivity and Born charges with their ground state (24 atoms, 12 k-points): 25 s on 16 vCPUs (AMD EPYC).", "r²SCAN DFPT permittivity and Born charges with their ground state (24 atoms, 4×4×4 k-mesh, 4×4×4 k-mesh for the density and further k-points of its own for the field's response): 11 s on 16 vCPUs (AMD EPYC).", "Together these used 67 vCPU-minutes."]}}